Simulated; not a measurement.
{"formula": "Bi2Te3", "space_group": "R-3m", "property": "the elastic constants, and the bulk, shear and Young's moduli", "method": {"name": "small strains, starting from the crystal as relaxed in OFR2", "program": "VASP 6.6.1", "run_in": "OFR2", "as_run": ["VASP strained the relaxed crystal, in OFR2."], "by_quantity": ["bulk modulus: OFR2, Hill's mean"], "in_general": "The cell is strained slightly along each independent direction, its atoms are relaxed, and the elastic constants are read from the stresses, in the ground state's own method and magnetic order. The moduli are Hill's means for a dense polycrystal at 0 K. They say how a perfect crystal gives at first, and nothing of when it yields or breaks. Our DFT code, VASP or ABINIT gives the forces and stresses, and our own scripts fit the constants to them. Outside our DFT code they also relax the atoms, and they correct VASP's stress for its cutoff."}, "notes": ["VASP strained the relaxed crystal, in OFR2."], "caution": "Some of these results are doubtful; see the notes after them.", "values": {"bulk_modulus_in_GPa": 22, "shear_modulus_in_GPa": 15, "Young's_modulus_in_GPa": 37}, "structure": {"cell": {"a": 4.372, "c": 31.583}, "sites": [["Bi", "6c", 0, 0, 0.3975], ["Te", "3a", 0, 0, 0], ["Te", "6c", 0, 0, 0.2152]], "relaxed_in": "OFR2", "starting_structure": "a measured one from the Crystallography Open Database"}, "notes_on_the_results": {"notes": ["Elastic constants in GPa (atoms relaxed under strains of about 1%, x along a and y in the plane of a and b): C₁₁ = 63.8, C₁₂ = 16.8, C₁₃ = 12.7, C₃₃ = 20.5, C₄₄ = 13.9, C₁₄ = −7.3.", "A polycrystal, by Hill's mean: bulk modulus 22.3 GPa, shear modulus 15.1 GPa, Young's modulus 36.9 GPa, Poisson's ratio 0.22. The crystal is so anisotropic that the mean is only a rough guide, since Reuss's and Voigt's bounds put the bulk modulus between 18.8 and 25.8 GPa and the shear modulus between 12.8 and 17.3 GPa."]}, "run_times": {"this_calculation": ["The learned potential PET-OMat, finite-difference Hessian to precondition DFT's relaxation, 5 runs (5 atoms): 9 to 12 s each on 4 vCPUs (AMD EPYC), summing to 54 s.", "VASP, OFR2 relaxation in a fixed cell for the elastic constants, 5 runs (5 atoms, 392 k-points, 3 steps): 3.7 to 9.4 min each on 16 vCPUs, summing to 32 min.", "VASP, OFR2 single point for the elastic constants (5 atoms, 392 k-points): 2.7 min on 4 vCPUs (Intel Xeon).", "Together these used 8.9 vCPU-hours."]}}